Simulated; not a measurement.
{"formula": "Na3FeO3", "space_group": "P2_1/c", "property": "altermagnetism and spin splitting", "method": {"name": "r²SCAN+U (U = 2.5 eV on Fe)", "program": "dft", "known_error": "Its classing of a given order agreed with a second analysis for all 137 antiferromagnets in our tests, so it is as sure as the calculated order and structure."}, "notes": ["The remaining notes are on the crystal's structure and ground state.", "In our tests on oxides, the gap in r²SCAN with a U missed measured ones by 0.5 eV on average, and was about as often too wide as too narrow.", "r²SCAN+U can choose the wrong magnetic order, or give one to a crystal that really has none."], "structure": {"cell": {"a": 5.761, "b": 12.558, "c": 6.152, "beta": 121.88}, "sites": [["Na", "4e", 0.035, 0.0155, 0.2794], ["Na", "4e", 0.0559, 0.2209, 0.694], ["Na", "4e", 0.4292, 0.0955, 0.1413], ["Fe", "4e", 0.4166, 0.6642, 0.7427], ["O", "4e", 0.049, 0.6275, 0.5478], ["O", "4e", 0.3209, 0.0625, 0.6974], ["O", "4e", 0.4686, 0.7297, 0.0458]], "relaxed_in": "r²SCAN+U (U = 2.5 eV on Fe)", "starting_structure": "a measured one from the Crystallography Open Database"}, "values": {"is_altermagnet": false, "largest_spin_moment_within_a_sphere_μB": 3.67, "best_other_order_less_best_altermagnet_meV_per_magnetic_atom": -1.1}, "ground_state": {"method": "r²SCAN+U", "program": "dft", "energy_above_hull_meV_per_atom": 0, "magnetic_order": "antiferromagnetic"}, "notes_on_the_results": {"notes": ["In the calculated order, spins are opposed in all of the Fe–Fe pairs at 3.76 Å and in all at 4.97 Å. The real crystal's pattern can be another.", "It isn't an altermagnet, since a translation takes one spin's atoms to the other's, which makes the two spins' bands the same at every k-point. Of the orders that were searched, the best altermagnet lies 1.1 meV per Fe higher. That compares the best order of each sort on the structure and k-points of the search's rougher runs, and so leaves out what each gains by relaxing."]}}